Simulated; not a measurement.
{"formula": "HfTiMn2Ir2Al2", "space_group": "P-4m2", "property": "Bader charges", "method": {"name": "r²SCAN, with Bader's analysis of the density", "program": "our DFT code", "known_error": "In our tests on over 100 crystals, our DFT code's and VASP's mean charges of an element differed by 0.01 e in the median, and by about 0.3 e at most, in perchlorates, where our DFT code's match a calculation with all the electrons."}, "notes": ["Sites are numbered by element in the order of the structure's list, and are given only where an element's atoms differ by 0.05 e or more.", "A Bader charge is not an oxidation state: in a salt it's usually smaller, and in an alloy it also counts how the atoms share the space.", "Our own script averages the atoms' charges, and gives any maximum of the density on a bond between two like atoms of a non-metal or metalloid to those atoms.", "The values leave out spin–orbit coupling.", "The remaining notes are on the crystal's structure and ground state.", "r²SCAN can choose the wrong magnetic order, or give one to a crystal that really has none."], "caution": "The crystal's structure or ground state is in some doubt; see the notes after the results.", "structure": {"cell": {"a": 4.355, "c": 6.382}, "sites": [["Hf", "1a", 0, 0, 0], ["Ti", "1c", 0.5, 0.5, 0.5], ["Mn", "2g", 0, 0.5, 0.2628], ["Ir", "2g", 0, 0.5, 0.7405], ["Al", "1b", 0.5, 0.5, 0], ["Al", "1d", 0, 0, 0.5]], "relaxed_in": "r²SCAN", "starting_structure": "a calculated one from the Open Quantum Materials Database"}, "values": {"mean_charges_e": {"Hf": 1.52, "Ti": 1.38, "Mn": 0.11, "Ir": -3.07, "Al": 1.51}, "charges_of_unlike_sites_e": {"Al1": 1.4, "Al2": 1.62}, "mean_basin_volumes_Å3": {"Hf": 12.9, "Ti": 9.6, "Mn": 13.6, "Ir": 27.8, "Al": 7.8}}, "ground_state": {"method": "r²SCAN", "program": "our DFT code", "energy_above_hull_meV_per_atom": 26, "magnetic_order": "antiferromagnetic"}, "notes_on_the_results": {"notes": ["The remaining notes are on the crystal's structure and ground state.", "In its magnetic order, a distortion strains the crystal by up to 2.7%, which is averaged out in the structure that is given.", "The ground state's band edges weren't searched for again with spin–orbit coupling, so its gap with that may be too wide.", "Calculated moments can open a gap as narrow as this crystal's in one that is really a metal, as r²SCAN's do in TaSe₂, though a real gap may also be wider."]}, "run_times": {"this_property": ["Our DFT code, r²SCAN single point with Bader charges (32 atoms, 180 k-points, spin-polarised): 2.2 min on 16 vCPUs (AMD EPYC)."]}}